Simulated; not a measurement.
{"material": "amorphous SiO₂/largely crystalline HfO₂ with an oxide layer of 75% Gd and 25% Ge", "family": "dipole layers between amorphous silica and largely crystalline hafnia", "design": {"dopant": "Ge", "codopant": "Gd", "share": 75}, "added_cations_1e14_per_cm2": {"Gd": 5.44, "Ge": 1.81}, "method": "Learned potentials made this structure. NEP89 quenched the two films, and PET-MAD relaxed them, and then, with every mass set to 25 u, melted the middle of the stack at 5000 K, held it at 3200 K for 4.5 ps, cooled it to 1400 K in 9 ps and then to 100 K, and relaxed it. r²SCAN in VASP at 420 eV (PAW, Γ point, dipole correction) then relaxed it for up to 12 steps, towards 0.12 eV/Å. Atoms tagged 0 stayed where the potentials put them, and those tagged 2 moved as one body. A threshold shift is the vacuum step of a blank, which is the same stack with a layer of HfO₂, less this stack's. The learned potential is poor for open 4f shells, so it melted Y in place of Gd, and only the DFT relaxation tells the two apart. There Gd is trivalent, with its 4f electrons held in the core, so their levels are left out of the gap. Our DFT code has no PAW file of Eu, Gd or Yb with 4f in the core, so VASP calculated these cells. The undoped ones are our DFT code's.", "check_against_measurements": "This method missed its check: for six elements, differences between mean shifts were 0.32 V off, where 0.25 was allowed and predicting no change gives 0.44. That supports a large change's direction, and not its size. The other quantities are unchecked. Measured with Gd alone, in other stacks: about −0.35 V from a cap of unknown dose, though +0.11 V without the gate's silicon overlayer (Caraveo-Frescas et al., Applied Physics Letters, 2012). No measured shift was compared for Ge.", "limits": "There is no silicon channel, gate metal or fixed charge, and the layer was put at the interface by hand. The potentials have no explicit long-range electrostatics. PET-MAD's energies favour large dipoles more than r²SCAN's do, so it probably exaggerates differences between layers. The slab's free faces can set its gap. The melt's height is fixed by an assumed volume for each oxide, which the added thickness mostly repeats.", "note": "This is one small glass. Its step scatters from glass to glass by 0.6 to 1.2 V, depending on the layer, so only the mean of many is a prediction. A state's shares are of its weight inside VASP's PAW spheres, and another division would give other shares.", "zero_of_the_shifts": "The blank only adds HfO₂ to HfO₂, which should shift nothing, yet its vacuum step lies 0.26 ± 0.05 V from that of the stack with no layer, for an unknown cause. So the zero of these shifts is unsure by about that much, and those from the blank were mostly more negative than the measured ones.", "threshold_shift_of_all_cells_V": {"mean": -0.382, "standard_error": 0.074, "cells": 127, "mean_from_the_stack_with_no_layer": -0.122}, "r2SCAN": {"vacuum_step_hafnia_less_silica_eV": -2.415, "slab_gap_eV": 3.602, "highest_filled_state_shares": {"O": 0.95, "Si": 0.0, "Hf": 0.0, "Gd": 0.04, "Ge": 0.0}, "lowest_empty_state_shares": {"O": 0.15, "Si": 0.0, "Hf": 0.82, "Gd": 0.02, "Ge": 0.01}, "threshold_shift_V": 1.186, "largest_force_left_eV_per_angstrom": 0.676, "dopants": {"Gd": {"effective_coordination_number": 4.46, "oxygen_bond_angstrom": 2.246, "share_of_its_oxygens_on_Si": 0.33, "share_of_its_oxygens_on_Hf": 0.43}, "Ge": {"effective_coordination_number": 3.92, "oxygen_bond_angstrom": 1.77, "share_of_its_oxygens_on_Si": 0.0, "share_of_its_oxygens_on_Hf": 0.5}}, "Si_O_Si_bridges": 45, "oxygens_on_one_Si": 6, "O_O_bonds": 0}, "structure_from_the_learned_potentials": {"cell_angstrom": [10.5, 10.5, 29.0], "elements": "O Si O O Si Si O O O O O Si O Si O Si O O Si O O O O Si Si O Si O Si O Si O O O Si Si O O Si O O O Si O Si O Si Si Si O O O Si Si O O O Si O O O O O O O Si O O O O O O O O O Hf Hf O O O O O O O O Hf O O O O O O O Hf O O O O O O Hf Hf O O O O Hf O Hf Hf O O O Hf Hf O O O O Hf O O O Hf O Hf O O O Hf Hf Hf O Hf O Hf O Hf Hf Hf Hf O O Hf O Gd O Ge O O O O O Gd O O Gd O O O O Ge Gd Gd Gd", "tags": "100000110010011000101101101111001010101110010001001100001110001000001010212211122222122112221212211112211111122111121221112122222222221111221111111111111111111111111", "positions_angstrom": [[8.381, 9.439, 9.509], [5.124, 1.172, 6.103], [5.323, 3.706, 8.441], [8.865, 1.651, 5.806], [7.66, 2.62, 6.325], [10.136, 1.412, 6.776], [5.099, 3.87, 12.383], [3.567, 0.547, 10.25], [8.237, 4.099, 6.072], [4.528, 6.225, 8.447], [9.434, 1.196, 12.671], [8.641, 9.618, 7.933], [7.549, 8.554, 5.081], [3.142, 1.184, 11.676], [2.207, 5.265, 11.788], [0.167, 6.698, 8.467], [8.772, 8.165, 7.231], [3.753, 8.69, 8.908], [2.859, 9.959, 9.265], [9.89, 0.076, 7.654], [8.903, 2.694, 10.442], [2.569, 2.69, 11.692], [0.75, 8.021, 7.671], [9.845, 7.481, 11.439], [0.749, 10.244, 11.12], [2.434, 0.303, 7.967], [7.349, 8.682, 10.568], [8.238, 7.47, 11.255], [2.137, 4.022, 10.815], [3.27, 4.167, 9.703], [5.025, 7.752, 8.492], [9.002, 6.321, 5.262], [5.979, 2.046, 10.229], [10.246, 2.674, 7.805], [8.8, 2.546, 12.088], [6.013, 2.256, 8.638], [10.264, 9.077, 11.794], [3.163, 4.462, 7.044], [10.276, 2.468, 9.552], [9.632, 10.226, 17.619], [7.0, 9.654, 11.785], [3.552, 1.296, 5.723], [1.809, 5.321, 6.741], [0.29, 1.017, 10.164], [9.44, 5.14, 6.291], [1.423, 5.681, 8.294], [2.34, 0.419, 6.357], [10.278, 5.078, 13.547], [8.935, 7.883, 5.622], [7.305, 10.165, 7.208], [1.589, 9.355, 10.052], [0.75, 3.64, 10.067], [4.047, 4.688, 8.436], [1.264, 8.144, 6.122], [5.156, 1.198, 7.741], [0.493, 4.634, 6.021], [6.162, 8.028, 9.642], [5.708, 2.54, 11.739], [7.164, 2.354, 12.49], [9.471, 5.82, 7.768], [0.996, 1.225, 5.951], [10.416, 8.448, 5.218], [10.245, 6.481, 12.673], [2.024, 6.709, 5.875], [6.22, 2.295, 5.613], [6.49, 9.203, 6.16], [7.465, 2.416, 7.929], [5.609, 8.139, 7.016], [10.449, 7.014, 10.018], [2.268, 9.375, 5.834], [1.192, 4.474, 14.144], [5.518, 10.246, 5.426], [4.357, 5.006, 23.869], [0.428, 5.362, 20.186], [6.841, 10.254, 22.101], [8.316, 3.255, 23.488], [8.768, 6.914, 19.853], [5.42, 8.695, 20.28], [1.627, 9.568, 16.186], [1.591, 3.251, 22.102], [4.359, 8.503, 23.865], [6.838, 3.256, 22.106], [9.564, 3.263, 21.901], [4.359, 1.504, 23.866], [7.371, 1.226, 15.158], [5.726, 5.006, 22.396], [4.316, 10.257, 21.908], [10.492, 3.147, 18.328], [9.517, 9.216, 15.08], [1.591, 6.751, 22.104], [1.917, 1.499, 23.916], [9.611, 1.507, 23.854], [5.042, 7.952, 17.248], [0.478, 5.002, 22.387], [8.324, 1.1, 19.466], [7.171, 8.506, 23.917], [1.916, 4.999, 23.917], [0.171, 1.561, 20.304], [2.806, 3.744, 19.131], [5.816, 1.493, 20.316], [1.658, 2.041, 18.864], [0.481, 8.501, 22.385], [4.313, 6.757, 21.91], [5.421, 4.911, 20.166], [9.564, 5.383, 15.013], [2.147, 2.474, 16.95], [8.167, 1.239, 16.968], [4.027, 3.652, 15.259], [6.553, 10.28, 19.438], [0.481, 1.501, 22.384], [7.172, 1.504, 23.916], [6.804, 10.475, 17.549], [6.958, 5.764, 16.485], [9.941, 10.124, 19.648], [4.503, 3.005, 19.878], [1.917, 8.503, 23.916], [3.086, 1.48, 20.242], [6.84, 6.754, 22.106], [1.594, 10.252, 22.099], [3.47, 4.139, 17.107], [8.2, 8.933, 19.8], [4.669, 5.592, 17.815], [9.61, 5.007, 23.862], [9.108, 2.998, 19.701], [9.611, 8.503, 23.857], [8.317, 6.753, 23.489], [4.311, 3.26, 21.911], [9.564, 6.756, 21.9], [7.169, 5.004, 23.919], [3.062, 3.25, 23.495], [8.318, 10.253, 23.486], [5.728, 1.504, 22.394], [9.567, 10.255, 21.9], [3.064, 10.251, 23.492], [0.231, 8.302, 20.214], [6.673, 4.736, 18.217], [1.541, 10.404, 18.961], [4.872, 6.962, 19.275], [3.063, 6.751, 23.495], [5.729, 8.505, 22.394], [3.217, 9.924, 20.028], [6.909, 6.758, 18.981], [9.82, 6.929, 18.096], [1.205, 6.518, 18.855], [10.089, 1.463, 15.869], [8.787, 7.18, 15.972], [4.42, 10.357, 18.622], [0.084, 10.236, 16.058], [7.927, 3.104, 17.766], [6.991, 8.005, 15.123], [9.415, 3.91, 12.771], [2.906, 7.722, 19.315], [4.458, 6.469, 14.822], [5.355, 2.008, 14.621], [1.892, 0.264, 12.216], [4.643, 1.377, 12.422], [3.738, 9.656, 16.646], [8.224, 4.817, 19.714], [4.432, 0.349, 15.19], [5.215, 3.174, 17.974], [1.75, 5.355, 17.268], [5.728, 7.014, 15.865], [3.48, 4.955, 13.513], [0.388, 3.615, 16.12], [8.123, 10.23, 13.548]]}, "structure_after_r2SCAN": {"cell_angstrom": [10.5, 10.5, 29.0], "elements": "O Si O O Si Si O O O O O Si O Si O Si O O Si O O O O Si Si O Si O Si O Si O O O Si Si O O Si O O O Si O Si O Si Si Si O O O Si Si O O O Si O O O O O O O Si O O O O O O O O O Hf Hf O O O O O O O O Hf O O O O O O O Hf O O O O O O Hf Hf O O O O Hf O Hf Hf O O O Hf Hf O O O O Hf O O O Hf O Hf O O O Hf Hf Hf O Hf O Hf O Hf Hf Hf Hf O O Hf O Gd O Ge O O O O O Gd O O Gd O O O O Ge Gd Gd Gd", "tags": "100000110010011000101101101111001010101110010001001100001110001000001010212211122222122112221212211112211111122111121221112122222222221111221111111111111111111111111", "positions_angstrom": [[8.38, 9.446, 9.504], [5.124, 1.172, 6.103], [5.323, 3.706, 8.441], [8.865, 1.651, 5.806], [7.66, 2.62, 6.325], [10.136, 1.412, 6.776], [5.024, 3.981, 12.148], [3.526, 0.587, 10.251], [8.237, 4.099, 6.072], [4.528, 6.225, 8.447], [9.481, 1.457, 12.606], [8.641, 9.618, 7.933], [7.549, 8.554, 5.081], [3.082, 1.258, 11.654], [2.018, 5.337, 11.627], [0.167, 6.698, 8.467], [8.772, 8.165, 7.231], [3.753, 8.69, 8.908], [2.867, 9.967, 9.262], [9.89, 0.076, 7.654], [8.786, 2.631, 10.244], [2.496, 2.769, 11.656], [0.75, 8.021, 7.671], [9.795, 7.56, 11.432], [0.748, 10.286, 11.074], [2.434, 0.303, 7.967], [7.286, 8.729, 10.511], [8.178, 7.616, 11.341], [2.028, 4.057, 10.704], [3.212, 4.129, 9.648], [5.025, 7.752, 8.492], [9.002, 6.321, 5.262], [5.907, 2.017, 10.223], [10.246, 2.674, 7.805], [8.7, 2.667, 11.883], [6.013, 2.256, 8.638], [10.214, 9.175, 11.752], [3.163, 4.462, 7.044], [10.223, 2.453, 9.484], [9.034, 9.254, 17.102], [6.795, 9.793, 11.586], [3.552, 1.296, 5.723], [1.809, 5.321, 6.741], [0.267, 1.027, 10.117], [9.44, 5.14, 6.291], [1.423, 5.681, 8.294], [2.34, 0.419, 6.357], [10.136, 5.054, 13.323], [8.935, 7.883, 5.622], [7.305, 10.165, 7.208], [1.599, 9.359, 10.056], [0.642, 3.649, 10.016], [4.047, 4.688, 8.436], [1.264, 8.144, 6.122], [5.156, 1.198, 7.741], [0.493, 4.634, 6.021], [6.167, 7.984, 9.615], [5.65, 2.586, 11.727], [7.137, 2.413, 12.389], [9.471, 5.82, 7.768], [0.996, 1.225, 5.951], [10.416, 8.448, 5.218], [10.196, 6.572, 12.67], [2.024, 6.709, 5.875], [6.22, 2.295, 5.613], [6.49, 9.203, 6.16], [7.465, 2.416, 7.929], [5.609, 8.139, 7.016], [10.353, 7.057, 10.002], [2.268, 9.375, 5.834], [0.952, 4.268, 13.894], [5.518, 10.246, 5.426], [3.714, 4.152, 23.356], [-0.186, 4.463, 19.746], [6.198, 9.401, 21.589], [7.673, 2.401, 22.976], [8.102, 6.092, 19.415], [4.763, 7.911, 19.828], [1.125, 8.68, 15.816], [0.948, 2.398, 21.59], [3.716, 7.65, 23.353], [6.195, 2.402, 21.593], [8.92, 2.41, 21.388], [3.716, 0.651, 23.353], [7.006, 0.824, 14.828], [5.083, 4.152, 21.883], [3.673, 9.403, 21.396], [9.872, 2.346, 17.809], [9.086, 8.698, 14.514], [0.948, 5.898, 21.592], [1.274, 0.646, 23.403], [8.968, 0.653, 23.342], [4.739, 7.292, 17.275], [-0.165, 4.148, 21.875], [7.753, 0.256, 18.906], [6.528, 7.652, 23.404], [1.273, 4.146, 23.405], [-0.441, 0.763, 19.8], [2.186, 2.926, 18.7], [5.18, 0.584, 19.78], [1.038, 1.255, 18.313], [-0.162, 7.647, 21.873], [3.67, 5.903, 21.398], [4.803, 3.999, 19.718], [9.271, 5.08, 14.74], [1.573, 1.854, 16.444], [7.72, 0.502, 16.626], [3.552, 3.286, 14.934], [5.882, 9.396, 18.791], [-0.162, 0.647, 21.872], [6.529, 0.65, 23.403], [6.172, 9.876, 16.952], [6.38, 4.924, 16.158], [9.32, 9.307, 19.164], [3.874, 2.115, 19.368], [1.274, 7.649, 23.404], [2.462, 0.643, 19.687], [6.197, 5.901, 21.594], [0.951, 9.398, 21.587], [2.816, 3.514, 16.733], [7.551, 8.122, 19.214], [4.068, 4.909, 17.44], [8.966, 4.153, 23.349], [8.529, 2.203, 19.22], [8.968, 7.65, 23.344], [7.674, 5.899, 22.977], [3.668, 2.406, 21.398], [8.921, 5.902, 21.388], [6.526, 4.151, 23.406], [2.419, 2.397, 22.982], [7.674, 9.399, 22.974], [5.085, 0.65, 21.882], [8.924, 9.402, 21.388], [2.42, 9.397, 22.979], [-0.404, 7.476, 19.751], [6.064, 3.932, 17.861], [0.856, 9.61, 18.469], [4.24, 6.132, 19.008], [2.42, 5.897, 22.982], [5.086, 7.651, 21.881], [2.592, 9.114, 19.452], [6.262, 5.87, 18.7], [9.2, 6.102, 17.733], [0.56, 5.752, 18.521], [9.647, 0.716, 15.544], [8.389, 6.841, 15.659], [3.739, 9.505, 18.009], [-0.341, 9.513, 15.65], [7.288, 2.315, 17.426], [6.465, 7.406, 15.094], [9.249, 4.122, 12.33], [2.273, 6.916, 18.929], [3.846, 6.407, 14.85], [4.856, 1.457, 14.832], [1.839, 0.336, 12.198], [4.551, 1.454, 12.456], [3.301, 8.584, 15.902], [7.65, 4.002, 19.305], [3.766, -0.248, 14.815], [4.561, 2.405, 17.449], [1.11, 4.664, 16.906], [5.31, 6.346, 15.848], [3.276, 4.798, 13.312], [-0.17, 3.046, 15.585], [8.146, 10.33, 13.173]]}, "run_times": ["melt and quench of 2 cells with the learned potential PET-MAD, 64 runs (165 atoms): 3,140 to 6,475 s each on 4 vCPUs (AMD EPYC, Intel Xeon).", "r²SCAN relaxation in VASP, 128 runs (165 atoms): 1,196 to 7,557 s each on 16 vCPUs (AMD EPYC, Intel Xeon).", "HSE06 single point in VASP, 4 runs (165 atoms): 1,632 to 2,377 s each on 16 vCPUs (AMD EPYC)."]}